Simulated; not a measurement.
{"formula": "FePd2Pt9", "space_group": "P4/mmm", "property": "Bader charges", "method": {"name": "r²SCAN, with Bader's analysis of the density", "program": "our DFT code", "known_error": "In our tests on over 100 crystals, our DFT code's and VASP's mean charges of an element differed by 0.01 e in the median, and by about 0.3 e at most, in perchlorates, where our DFT code's match a calculation with all the electrons."}, "notes": ["Sites are numbered by element in the order of the structure's list, and are given only where an element's atoms differ by 0.05 e or more.", "A Bader charge is not an oxidation state: in a salt it's usually smaller, and in an alloy it also counts how the atoms share the space.", "Our own script averages the atoms' charges, and gives any maximum of the density on a bond between two like atoms of a non-metal or metalloid to those atoms.", "Electrons between the atoms, as in an electride, count as an atom's unless the density has a maximum there.", "The values leave out spin–orbit coupling.", "The remaining notes are on the crystal's structure and ground state.", "r²SCAN puts the magnetic metals Cr, Fe and Co too low in energy beside many of their compounds, so one that has been made can seem unstable, most of all where that element is among its competing phases.", "r²SCAN can give a metal moments that are too large, or that the real one lacks, and can choose the wrong order."], "structure": {"cell": {"a": 3.911, "c": 11.77}, "sites": [["Fe", "1a", 0, 0, 0], ["Pd", "2g", 0, 0, 0.3318], ["Pt", "1c", 0.5, 0.5, 0], ["Pt", "2e", 0, 0.5, 0.5], ["Pt", "2h", 0.5, 0.5, 0.3298], ["Pt", "4i", 0, 0.5, 0.1604]], "relaxed_in": "r²SCAN", "starting_structure": "a calculated one from the Alexandria database"}, "values": {"mean_charges_e": {"Fe": 1.07, "Pd": 0.17, "Pt": -0.16}, "charges_of_unlike_sites_e": {"Pt1": -0.26, "Pt2": -0.07, "Pt3": -0.09, "Pt4": -0.2}, "mean_basin_volumes_Å3": {"Fe": 9.3, "Pd": 13.6, "Pt": 16.0}}, "ground_state": {"method": "r²SCAN", "program": "our DFT code", "energy_above_hull_meV_per_atom": 1, "magnetic_order": "antiferromagnetic"}, "run_times": {"this_property": ["Our DFT code, r²SCAN single point with Bader charges (24 atoms, 324 k-points, spin-polarised): 85 s on 16 vCPUs (AMD EPYC)."]}}